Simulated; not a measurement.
{"material": "amorphous Hf₅₉Zr₃₅Ba₆ oxide", "nominal_atomic_percent": {"Ba": 2.04, "Hf": 20.07, "O": 65.99, "Zr": 11.9}, "how_its_cells_were_made": "The learned potential PET-MAD-S 1.6 cooled 6 melts of about 100 atoms (starting temperature 4200 to 4500 K) at 92 to 290 K/ps, with its pressure corrected to DFT's, to 45% of their starting temperature, and then to 300 K in a few ps. VASP, in r²SCAN+rVV10 without spin, then relaxed each glass's atoms and volume at 0 K. Springs kept the hot anions from pairing. So fast a quench leaves more disorder than a real glass has, and the composition may really crystallise or unmix.", "cell": "Number 5 of 6. One cell's values scatter about the glass's.", "atoms_in_the_cell": {"Ba": 2, "Hf": 20, "O": 66, "Zr": 12}, "structure": {"method": "A learned potential's quench, last relaxed in r²SCAN+rVV10 by our DFT code.", "cubic_cell_side_angstrom": 10.938, "positions_angstrom": {"Ba": [[6.5, 8.41, 9.62], [9.21, 6.3, 3.76]], "Hf": [[6.78, 4.27, 9.15], [0.95, 0.43, 7.45], [9.63, 6.58, 10.05], [3.88, 10.07, 4.08], [0.56, 0.34, 10.93], [1.84, 3.22, 0.77], [6.45, 3.8, 1.86], [9.65, 2.78, 9.62], [4.01, 10.05, 7.77], [9.66, 1.48, 2.37], [1.25, 6.75, 1.55], [0.85, 9.38, 3.36], [4.1, 5.19, 7.77], [9.56, 8.57, 7.6], [9.15, 10.31, 4.95], [1.11, 4.45, 8.19], [3.32, 9.02, 0.31], [6.95, 1.51, 4.28], [10.21, 3.22, 5.73], [1.45, 1.74, 3.89]], "O": [[0.86, 1.71, 5.92], [5.42, 0.55, 3.45], [0.51, 4.89, 6.0], [7.25, 5.56, 2.31], [6.11, 4.56, 0.04], [0.73, 7.08, 3.52], [4.55, 4.27, 5.92], [9.48, 1.79, 0.37], [2.7, 3.57, 7.36], [5.83, 3.35, 3.84], [8.54, 4.23, 5.34], [2.31, 7.24, 10.72], [6.2, 2.19, 6.1], [0.55, 3.58, 10.12], [8.74, 4.64, 9.84], [10.45, 3.19, 7.76], [4.74, 5.01, 2.26], [8.73, 1.45, 5.67], [1.78, 8.74, 1.74], [5.44, 8.72, 7.09], [3.04, 5.86, 4.38], [3.22, 2.3, 4.87], [10.62, 8.46, 9.35], [10.47, 6.19, 0.98], [4.79, 7.36, 0.9], [0.72, 1.66, 1.69], [3.74, 8.62, 9.2], [2.72, 6.61, 7.23], [8.17, 10.11, 8.08], [2.83, 5.05, 9.34], [2.32, 1.44, 10.74], [1.7, 9.83, 10.3], [8.24, 0.15, 3.16], [5.2, 6.0, 9.26], [7.26, 8.26, 2.95], [10.42, 10.29, 6.57], [8.53, 7.81, 0.31], [2.0, 9.65, 7.55], [0.29, 7.68, 6.79], [10.82, 0.9, 9.1], [7.24, 10.19, 0.65], [7.92, 2.58, 2.68], [7.06, 10.53, 5.45], [5.01, 3.2, 8.6], [3.73, 3.42, 0.15], [4.25, 9.73, 2.01], [10.77, 0.27, 3.89], [8.55, 8.4, 5.76], [5.71, 1.98, 0.71], [5.48, 0.55, 8.22], [0.4, 6.12, 8.99], [2.22, 8.83, 4.74], [8.46, 7.14, 8.48], [2.29, 5.16, 1.23], [10.57, 2.85, 3.74], [2.27, 0.03, 3.28], [2.33, 3.22, 2.79], [7.8, 2.42, 8.7], [6.47, 6.39, 4.8], [10.31, 10.36, 1.37], [9.8, 8.9, 3.53], [4.52, 10.73, 10.64], [2.99, 1.05, 8.13], [6.5, 5.13, 7.39], [4.04, 0.01, 5.9], [4.96, 8.37, 4.17]], "Zr": [[4.11, 2.15, 6.67], [4.06, 5.51, 0.02], [3.75, 4.13, 3.91], [1.59, 6.82, 5.45], [6.5, 8.43, 5.5], [5.68, 0.12, 1.41], [5.76, 6.95, 2.7], [7.33, 0.82, 7.44], [6.6, 4.53, 5.55], [1.63, 7.91, 8.77], [8.61, 9.2, 1.7], [4.21, 1.76, 10.0]]}}, "density": {"method": "The volume that VASP's r²SCAN+rVV10 gave after the learned potential's quench.", "known_error": "It was 4% from the measured density (root mean square) in 45 oxide glasses and dense films.", "g_per_cm3": 7.61}, "thermal_conductivity": {"method": "Calculated by the harmonic theory of Allen and Feldman, in r²SCAN+rVV10 without spin, by our plane-wave PAW DFT code. That relaxed the cell's atoms again at its volume, to 0.003 eV/Å, and found its force constants by perturbation theory, at 500 eV and Γ. They were interpolated to 4×4×4 wavevectors, with the long-ranged forces of the Born charges. A mode's diffusivity sums its couplings to the others by the heat flux, and we gave that sum's delta function a Gaussian's standard deviation of 1.1 meV, which is four spacings of the lower half of the modes. The modes have Bose–Einstein statistics, and the structure is frozen at every temperature. Anharmonicity, the long free paths of sound waves, any electrons' heat and a film's interfaces are left out.", "known_error": "It usually reads low, and it failed its check on films. For about 55 bulk oxide glasses at room temperature, it gave a median 0.8 of the measured value, and 0.65 to 1.1 for eight in ten. About a quarter of those were measured as diffusivities, which we multiplied by our own heat capacities. For 19 oxide and nitride films the median was 0.8 too, but that range was 0.5 to 1.6, and it predicted the changes between one laboratory's films no better than assuming none. In–Zn and In–Ga–Zn oxides read 0.45 to 0.75, and no oxide of Hf or Zr could be checked. Other temperatures are nearly unchecked, and the cold values can be much lower still, as Si₃N₄'s was at 100 K.", "at_300_k_w_per_m_k": 0.835, "along_x_y_and_z_at_300_k_w_per_m_k": [0.875, 0.77, 0.859], "by_temperature_w_per_m_k": {"100 K": 0.413, "150 K": 0.571, "200 K": 0.689, "250 K": 0.774, "300 K": 0.835, "400 K": 0.911, "500 K": 0.954, "600 K": 0.98}}, "dielectric_response": {"method": "Perturbation theory in r²SCAN+rVV10 by our DFT code, on a shifted 2×2×2 mesh, with the ions' part from the harmonic modes at Γ. One soft mode can dominate that part in a cell.", "known_error": "These weren't themselves checked against measurements. In 356 oxide cells both constants were a median 2% above those of a method in VASP, whose static constant erred by about 25% against measured oxides. That one was 1.6 to 1.8 times too high for five of nine films with much La or Zr, and only 0.4 to 0.6 of the four highest measured constants, those of Nb₂O₅, SrTa₂O₆, LaLuO₃ and a bismuth borate.", "electronic_dielectric_constant": 4.34, "static_dielectric_constant": 22.0, "mean_born_charges_e": {"Ba": 2.85, "Hf": 4.97, "O": -2.52, "Zr": 5.11}}, "notes_on_the_results": {"remarks": ["1 of the 6 melts showed Bragg peaks at first, and ended amorphous only when cooled again, faster."]}, "run_times": ["r²SCAN+rVV10 relaxation, perturbation theory with a field and Allen–Feldman sums in our DFT code (100 atoms): 742 s on 16 vCPUs (AMD EPYC)."]}